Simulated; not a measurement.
{"formula": "PbTe2", "space_group": "Pa-3", "property": "vacancy", "of": {"defect": "Te vacancy", "charge": 0}, "method": {"name": "r²SCAN+rVV10 supercell, relaxed in a fixed cell", "program": "dft", "known_error": "In 25 pure metals the vacancy's energy was 0.3 eV from the measured one on average and up to 1.1 eV off, and five vacancies other than O's in compounds with a gap were 0.2 to 1.1 eV too low; no alloy or metallic compound was checked, and of magnetic compounds only two oxides, whose O vacancies were 0.3 and 0.9 eV too high."}, "notes": ["It is in a supercell of 60 atoms that repeats every 10.9 Å.", "Only the neutral defect was calculated, though in a crystal with a gap a charged one may cost less.", "The values leave out spin–orbit coupling.", "The remaining notes are on the crystal's structure and ground state.", "Without spin–orbit coupling, the gap in r²SCAN+rVV10 of a compound of Pb, Bi or Po can be far wider than the real one, as it is in PbTe and Bi₂Te₃.", "With spin–orbit coupling a gap in r²SCAN+rVV10 is usually too narrow, so it needn't be nearer the real one than the gap without."], "caution": "Some of these results are doubtful; see the notes after them.", "structure": {"cell": {"a": 7.683}, "sites": [["Pb", "4a", 0, 0, 0], ["Te", "8c", 0.3964, 0.3964, 0.3964]], "relaxed_in": "r²SCAN+rVV10", "starting_structure": "a calculated one from the Alexandria database"}, "values": {"formation_energy_with_its_atom_put_in_its_element_eV": 0.73, "the_same_with_no_atom_moved_eV": 1.34, "element_as": "trigonal Te (space group P3_121)", "change_of_net_moment_muB": 0.0}, "ground_state": {"method": "r²SCAN+rVV10", "program": "dft", "energy_above_hull_meV_per_atom": 69, "magnetic_order": "none"}, "notes_on_the_results": {"notes": ["Relaxing moves the nearest atoms: 1 Te by 0.98 Å inwards; 3 Pb by 0.03 to 0.66 Å inwards. The only distance that shortens by 0.4 Å or more, to under 3.6 Å, is Pb–Te, from 4.77 to 3.25 Å.", "The crystal's gap in r²SCAN+rVV10 is 0.35 eV, and the vacancy leaves no level deep in it, and no free electrons or holes.", "One Pb lies 9.7 Å away, about as far as the supercell reaches, yet its bond to one Te, which is 7.7 Å from the defect, goes from 3.25 to 3.36 Å. So the distortion may be that of the defect and its copies together, and a lone one's may differ. A learned potential (PET-OMat) gave DFT its first guess. It also pushed the atoms around this vacancy to look for other minima, and the lowest that it reached in that way led DFT to the same energy as another starting structure. From the undistorted crystal, DFT reached the same energy.", "The crystal lies above a mixture that has elemental Te, so Te's chemical potential in it may be above the element's, which would raise the energy by as much.", "The remaining notes are on the crystal's structure and ground state.", "Another structure of this formula, one built by analogy with a form of PbSe₂, in space group I4/mcm, lies 19 meV per atom below the crystal.", "Spin–orbit coupling takes the ground state's density of states at the Fermi level from 0.00 to 0.04 per eV per atom."]}, "run_times": {"this_property": ["The learned potential PET-OMat, relaxations of a supercell with a vacancy (59 atoms, 1 defect position): 50 s on 16 vCPUs (AMD EPYC).", "r²SCAN+rVV10 relaxation in a fixed cell, 4 runs (6 k-points): from 68 s (60 atoms, 6 steps) to 3.0 min (59 atoms, 14 steps) on 16 vCPUs (AMD EPYC), summing to 8.2 min.", "r²SCAN+rVV10 single point, 9 runs: from 19 s (12 atoms, 120 k-points) to 91 s (59 atoms, 24 k-points) on 16 vCPUs (AMD EPYC), summing to 9.4 min.", "r²SCAN+rVV10 single point (12 atoms, 30 k-points): 15 s on 4 vCPUs (AMD EPYC).", "Together these used 4.9 vCPU-hours.", "Its runs, timed or not, include those on the perfect crystal, but not any shared ones behind its element's energy."]}}